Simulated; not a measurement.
{"formula": "La4IrAsSe2", "space_group": "P2/m", "property": "plasma frequency and Fermi velocity", "method": {"name": "r²SCAN+rVV10", "program": "The DFT code and BoltzTraP2 26.3.1", "known_error": "In our tests on 28 metals, its plasma frequencies missed the measured ones by 13% in the median and were mostly too high, most of all in the magnets Fe and FeSn, at 1.7 and 2.6 times the measured."}, "notes": ["BoltzTraP2 interpolated the bands from 660 irreducible k-points. The sums over the Fermi surface are at 300 K, without spin–orbit coupling. The plasma frequency is Drude's, unscreened. All electrons are taken to have one mean free path λ, which isn't calculated. Correlations that make electrons heavier are left out."], "structure": {"cell": {"a": 7.451, "b": 4.269, "c": 7.52, "beta": 107.82}, "sites": [["La", "2m", 0.2371, 0, 0.7733], ["La", "2n", 0.2413, 0.5, 0.2361], ["Ir", "1a", 0, 0, 0], ["As", "1e", 0.5, 0.5, 0], ["Se", "1f", 0, 0.5, 0.5], ["Se", "1g", 0.5, 0, 0.5]], "relaxed_in": "r²SCAN+rVV10", "starting_structure": "a calculated one from the Alexandria database"}, "values": {"plasma_frequency_eV": 2.14, "rms_fermi_velocity_1e5_m_per_s": 2.52, "resistivity_times_mean_free_path_1e-16_ohm_m2": 29.6, "lowest_plasma_frequency_eV": 1.82, "highest_plasma_frequency_eV": 2.36, "resistivity_times_mean_free_path_along_best_axis_1e-16_ohm_m2": 24.3, "resistivity_times_mean_free_path_along_worst_axis_1e-16_ohm_m2": 36.8}, "ground_state": {"method": "r²SCAN+rVV10", "program": "dft", "energy_above_hull_meV_per_atom": 45, "magnetic_order": "none"}, "notes_on_the_results": {"notes": ["The plasma frequency is 2.36 eV along b, 2.20 at 6° from [101] and 1.82 at 6° from [10−1], with a root mean square of 2.14. On their own k-mesh, these sums have 0.79 states per eV and atom at the Fermi level.", "The resistivity times λ is 24.3 × 10⁻¹⁶ Ω m² along b, 30.3 along [101] and 36.8 along [10−1], with a harmonic mean of 29.6."]}, "run_times": {"this_property": ["r²SCAN+rVV10 single point with band energies, 5 runs (8 atoms, 210 k-points): from 12 s (bands at 100 k-points) to 22 s (bands at 320 k-points) on 16 vCPUs (AMD EPYC), summing to 91 s.", "BoltzTraP2, band interpolation and Boltzmann transport, 3 runs (8 atoms, 3 bands): from 2 s (100 irreducible k-points) to 5 s (660 irreducible k-points) on 4 vCPUs, summing to 10 s.", "Together these used 25 vCPU-minutes."]}}